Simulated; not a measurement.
{"formula": "CsTiSnCl6", "space_group": "C2", "property": "a calculation that gave no result", "of": {"calculation": "magnetocrystalline anisotropy", "settings": {"functional": "r2SCAN", "self-consistent": false}}, "method": {"name": "magnetocrystalline anisotropy, for the crystal as relaxed in r²SCAN+U+rVV10 (U = 1.4 eV on Ti)", "program": "dft"}, "notes": ["The remaining notes are on the crystal's structure and ground state.", "In our tests on five chlorides and bromides, the gap in r²SCAN with a U was up to 1.5 eV too narrow.", "r²SCAN+U+rVV10 can choose the wrong magnetic order, or give one to a crystal that really has none.", "A U can give moments to a compound with one d electron that really has none, as it does the metal SrVO₃, and VO₂, whose ions really pair.", "With a U, an order of the d orbitals can distort a crystal far more than it really does."], "caution": "The crystal's structure or ground state is in some doubt; see the notes after the results.", "structure": {"cell": {"a": 7.651, "b": 10.739, "c": 7.038, "beta": 93.76}, "sites": [["Cs", "2a", 0, 0, 0], ["Ti", "2b", 0, 0.3372, 0.5], ["Sn", "2b", 0, 0.7007, 0.5], ["Cl", "4c", 0.1436, 0.5088, 0.6869], ["Cl", "4c", 0.1896, 0.1901, 0.6905], ["Cl", "4c", 0.2063, 0.3276, 0.26]], "relaxed_in": "r²SCAN+U+rVV10 (U = 1.4 eV on Ti)", "starting_structure": "a calculated one from the Alexandria database"}, "ground_state": {"method": "r²SCAN+U+rVV10", "program": "dft", "energy_above_hull_meV_per_atom": 62, "magnetic_order": "ferromagnetic", "kind_of_order_is_decided_in_this_method": false}, "notes_on_the_results": {"notes": ["The anisotropy is not settled, since second variation couldn't be solved, and self-consistent runs alone aren't made for an order of so low a symmetry. The finest k-mesh has 63 points, with a smearing of 0.05 eV.", "The remaining notes are on the crystal's structure and ground state.", "The crystal's relaxation moved far from the starting structure.", "The crystal's relaxation began in space group P312 with 9 atoms in the primitive cell, and didn't keep that symmetry.", "The magnetic order is undecided, since the lowest states are too close to rank with confidence."]}, "run_times": {"this_calculation": ["r²SCAN single point with force-theorem magnetic anisotropy, stopped by an error (9 atoms, 45 k-points, spin-polarised): 64 s on 16 vCPUs (Intel Xeon).", "r²SCAN single point, 2 runs (9 atoms, spin-polarised): 77 s (45 k-points) and 1.7 min (63 k-points) on 4 vCPUs (Intel Xeon).", "pymatgen, Ewald sums of magnetic dipoles: 1 s on 4 vCPUs (AMD EPYC).", "Together these used 29 vCPU-minutes."]}}